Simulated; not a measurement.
{"formula": "MgGa2HfO6", "space_group": "R3", "property": "orbital make-up of the electronic states", "method": {"name": "r²SCAN, with Löwdin's projections of the states", "program": "our DFT code", "known_error": "In our tests on 61 crystals, our DFT code and VASP agreed within 0.05 eV on a centre and 1 point on a share nine times in ten, but another choice of orbitals often changes a share by 10 to 60% of itself, and typically moves a centre by 0.1 eV, or by 0.3 for an early metal's d and 0.7 for a metal's p."}, "notes": ["Our DFT code projects the states on free atoms' orbitals, made orthogonal by Löwdin's method, and our own script averages over energy, so counts and shares are approximate.", "A shell's centre is the mean energy of the middle 80% of its filled states, over all its element's atoms, and its marks are the means around their 10% and 90% points. Its count includes its share of the bonds, so a formally empty shell has one too.", "What a shell has below the lowest energy that is counted, as in the 2s bands of N, O and F, is left out, so its count can be short.", "Energies are from the valence-band top, and states are counted down to −12 eV, or −17 for Ga 4s. A shell may have gaps between its marks, so its centre is a mean and needn't be a level. Weight in a distant band can pull a mark far out, and the centre too.", "The shares of the highest filled and the lowest empty state are means over any states that are degenerate with them. Those within 0.3 eV can differ, since a flatter band nearby can outweigh that state.", "These states are calculated without spin–orbit coupling, which would split Hf 5d.", "The remaining notes are on the crystal's structure and ground state.", "The gap in r²SCAN is typically 20 to 30% too narrow, by our tests."], "caution": "Some of these results are doubtful; see the notes after them.", "values": {"filled_shells": {"Ga 4s": {"electrons_per_atom": 0.5, "centre_eV": -5.35, "lower_mark_eV": -6.5, "upper_mark_eV": -2.6}, "Ga 4p": {"electrons_per_atom": 0.8, "centre_eV": -3.29, "lower_mark_eV": -4.8, "upper_mark_eV": -1.4}, "Hf 5d": {"electrons_per_atom": 1.6, "centre_eV": -2.96, "lower_mark_eV": -5.3, "upper_mark_eV": -1.1}, "O 2p": {"electrons_per_atom": 5.0, "centre_eV": -1.86, "lower_mark_eV": -4.5, "upper_mark_eV": -0.3}}, "shares_within_0.3_eV_of_the_valence_band_top_percent": {"O 2p": 96, "Hf 5d": 1, "the rest": 3}, "shares_within_0.3_eV_of_the_conduction_band_bottom_percent": {"Ga 4s": 38, "O 2p": 12, "Ga 4p": 2, "Hf 5d": 2, "the rest": 47}, "shares_of_the_highest_filled_state_percent": {"O 2p": 98, "the rest": 2}, "shares_of_the_lowest_empty_state_percent": {"Ga 4s": 38, "O 2p": 10, "Hf 5d": 1, "the rest": 51}}, "structure": {"cell": {"a": 5.135, "c": 13.775}, "sites": [["Mg", "3a", 0, 0, 0], ["Ga", "3a", 0, 0, 0.2137], ["Ga", "3a", 0, 0, 0.7077], ["Hf", "3a", 0, 0, 0.4964], ["O", "9b", 0.0405, 0.3528, 0.7729], ["O", "9b", 0.0441, 0.6869, 0.2725]], "relaxed_in": "r²SCAN", "starting_structure": "a calculated one from the Alexandria database"}, "ground_state": {"method": "r²SCAN", "program": "our DFT code", "energy_above_hull_meV_per_atom": 103, "magnetic_order": "none"}, "notes_on_the_results": {"notes": ["The rest of the states lies in shells that aren't named, such as most elements' outer s, or in no orbital, as between the atoms. At the conduction-band bottom it is so large that the named shells are a poor description. Most metals' empty p shells aren't projected on, so their neighbours' counts and shares take in part of that weight."]}, "run_times": {"this_property": ["Our DFT code, r²SCAN single point with density of states (10 atoms, 6×6×6 k-mesh, 13×13×13 k-mesh for the density of states): 28 s on 16 vCPUs (AMD EPYC)."]}}